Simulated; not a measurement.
{"formula": "ZrCoAu", "space_group": "Cmcm", "property": "magnetocrystalline anisotropy and orbital moments", "method": {"name": "r²SCAN with spin–orbit coupling, in the projected form, by second variation, summed by tetrahedra", "program": "dft", "known_error": "On 20 ferromagnetic metals in our tests, given their measured structures and orders, it had the measured easy direction for 16 and the anisotropy constant within a factor of two for 10, but another order can reverse its sign. r²SCAN has no unique form for spins that can tilt. On 60 random magnets with small cells, in the DFT code but with smearing, older PAW data and coarser k-meshes, the spin–orbit part in its multicollinear form, which we trust less, differed from the projected form's by a median of 21%, and had the other sign for 6. In the projected form, second variation came within 10% of self-consistent runs for 56 of the 58 of those that had both."}, "notes": ["The anisotropy is for 0 K, and includes the dipolar energy. We haven't tested the orbital moments against measurements.", "The remaining notes are on the crystal's structure and ground state.", "r²SCAN puts the magnetic metals Cr, Fe and Co too low in energy beside many of their compounds, so one that has been made can seem unstable, most of all where that element is among its competing phases.", "r²SCAN can give a metal moments that are too large, or that the real one lacks, and can choose the wrong order."], "caution": "Some of these results are doubtful; see the notes after them.", "structure": {"cell": {"a": 3.387, "b": 16.419, "c": 3.622}, "sites": [["Zr", "4c", 0, 0.1069, 0.25], ["Co", "4c", 0, 0.4578, 0.25], ["Au", "4c", 0, 0.2956, 0.25]], "relaxed_in": "r²SCAN", "starting_structure": "a calculated one from the Alexandria database"}, "values": {"anisotropy_constant_MJ_per_m3": 0.12, "anisotropy_energy_meV_per_magnetic_atom": 0.037, "easy_axis": "b", "hard_axis": "a", "direction_is_clear_of_the_k_point_error": true, "orbital_moments_μB": {"spins along b": {"Zr": -0.002, "Co": 0.054}, "spins along c": {"Zr": -0.008, "Co": 0.054}}}, "ground_state": {"method": "r²SCAN", "program": "dft", "energy_above_hull_meV_per_atom": 51, "magnetic_order": "antiferromagnetic", "kind_of_order_is_decided_in_this_method": false}, "notes_on_the_results": {"notes": ["In the calculated order, spins are parallel out to 7.24 Å, and opposed in all of the Co–Co pairs at 7.26 Å and in none at 7.68 Å. The real crystal's pattern can be another.", "Spin–orbit coupling is added to the collinear state by second variation. In r²SCAN the spin moments within atomic spheres are Zr ±0.14, Co ±1.32 μB.", "The easiest direction is b. Spins along c cost 0.0373 meV per magnetic atom more, and along a, the hardest, 0.1295. The barrier between the first two is K = 0.119 MJ/m³, to within about 0.059 from the k-points and how they are summed.", "In meV per magnetic atom, the energy along c less that along b is made of +0.0198 from spin–orbit coupling in second variation with smearing, +0.0369 from removing the smearing and −0.0195 from the dipolar fields between the atoms (without a sample's shape). Half the change in each element's spin–orbit energy is Zr +0.0199, Co +0.0607, Au −0.0414. That splits what two elements cause together equally between them, and would add up to the first part if second order were exact. Here the shares add up to +0.0392, which is far from it, so they are at best a rough guide to which element causes the anisotropy.", "Orbital moments are means over a site's atoms, projected on orthogonalised (Löwdin) atomic orbitals, in second variation, and positive where parallel to the atom's spin.", "The elements' parts nearly cancel, so second variation may be far off a self-consistent result.", "The dipolar part is summed over the spin density of the run without spin–orbit coupling. It leaves out each atom's field on itself, taking an atom to be all the points that lie nearest to it. With touching spheres as the atoms, it would be −0.019 meV per magnetic atom, in place of −0.020.", "In its projected form, r²SCAN sees the spin density only along the direction that is being tested, so a tilt of the spins away from that direction has no exchange field.", "The finest k-mesh has 5,400 points. The directions' energies are summed on it by tetrahedra, which have no smearing but converge more slowly with the k-mesh. The density, the spin and orbital moments and the elements' shares have a Gaussian smearing of 0.1 eV. The PAW data and the cutoff, of 561 eV, are the defaults of the DFT code.", "The remaining notes are on the crystal's structure and ground state.", "The magnetic order is undecided, since the lowest states are too close to rank with confidence."]}, "run_times": {"this_property": ["r²SCAN single point (12 atoms, 200 k-points, spin-polarised): 16 s on 8 vCPUs (Intel Xeon).", "NumPy and SciPy, dipolar sum over the spin density: 3 s on 8 vCPUs (Intel Xeon).", "r²SCAN single point with force-theorem magnetic anisotropy, continued from the converged state, 2 runs (12 atoms, 200 k-points, spin-polarised): 3.9 min (1,600-point k-mesh for the non-self-consistent bands) and 9.1 min (5,400-point k-mesh for the non-self-consistent bands) on 8 vCPUs (Intel Xeon).", "Together these used 1.8 vCPU-hours."]}}